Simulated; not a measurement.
{"film": "amorphous In–Hf oxide (In:Hf = 5:1)", "defect": "a proton", "series": "Protons in whole cells of amorphous oxides, from film to film", "method": "Plane-wave PAW DFT in our DFT code, at the one k-point (¼, ¼, ¼) and at the film's own fixed lattice. r²SCAN found the structures, with the middle of a smooth cutoff at 330 eV in the searches and then at 540 eV. HSE06, DD-PBE0 and HISS are single points at those structures, at 510 eV. DD-PBE0 has 1/ε∞ = 0.243 of exact exchange, by the film's calculated ε∞, and HISS is a double range-separated hybrid. An even number of electrons was relaxed without spin, and then tested for a lower magnetic state in r²SCAN, but not in the hybrids. \"HSE06, relaxed\" has each structure converged again in HSE06. The search alone was at the k-point (½, ½, ½). A site is named by the metals about its O in the perfect film. The proton was relaxed from three starts on every O, and from more on the lower ones, with no anneal of the film. The hydride was relaxed in holes throughout the cell, and again about the lowest. A minimum or a hop wasn't kept if its atoms that move over 0.5 Å are 20 or more, and form a chain across the cell, and so join their own images. A glass can relax for good when it's disturbed. So at low or limiting minima the defect was undone and the film relaxed, and any gain of over 0.05 eV was added back there, and at each minimum that is nearer to that film than to the first. That test can miss a gain, so a low site may still owe some of its depth to one. It can also find a gain that a form hadn't taken, which puts that form too high. At −1, H was also searched throughout the cell as a hydroxyl beside two electrons that metals trap, mostly by drawing two metals together as the O between them made way, or by making room for a lone pair on any Sn, Sb or Ge. That search was at (¼, ¼, ¼), and passed over any form whose undoing left the glass itself lower. Each such form has its own correction for images. It had no hops, so how fast it arises is unknown. Hops between those minima were then tried in rounds, the likeliest to carry the flow first, by nudged elastic bands or from guessed saddles, and each saddle was converged and relaxed down both sides. It gets the lesser of their gains, and lies no lower than either. A converged elastic band also joins its own ends, at its top, and a low one that failed to was run longer, with twice the images. A band can step over a narrow saddle or a gain, or pass through a minimum or a hop that spans the cell, and so may join its ends too low. The search paired only minima whose O lie within 3.5 Å in the perfect film, and tried at most two hops between two O. But the film can shift two O together, so a last stage also allowed pairs whose O lie further apart, and any hop that was guessed to be low. It tried those that were likely to lower the way across, in up to six rounds. The long-range barrier is the top of the lowest way that was found from a site to its own periodic image, over the cell's lowest site, without the zero-point energy. The diffusivity D is that of one defect in equilibrium on the whole periodic network, as the mean of three axes. The search aims at the lowest way in any direction, so D is often that of one channel, which repeats from cell to cell. Rates are from harmonic transition-state theory with quantum modes and no thermal expansion, times Skodje and Truhlar's tunnelling factor for a parabolic barrier. A prefactor is one saddle's rate divided by exp(−barrier/kT), so it includes the zero-point energy, which the barrier leaves out. Every method's rate has r²SCAN's prefactor, in which any other mode within 15 cm⁻¹ of zero counts as 15. The modes are the whole cell's, at the search's settings. A site's share of the time includes its vibrations' free energy, and a rate from the lowest site counts only for that site's share. Only the sites and saddles that matter most were converged at 540 eV, and have their own hybrids and modes. The rest keep the search's energies, moved as those moved on average, though a hybrid can reorder them by a few tenths of an eV. A step's free energy is never taken as lower than that of either end. Where unconverged minima more than halved D in that way, the weightiest were converged too. A missed hop would make D too low, and a missed deeper site too high. A real film also has rarer and deeper sites than one cell, and other defects that trap, so fewer defects should move more slowly there. A formation energy has the Fermi level at the same method's conduction edge, with the atoms at rest, counts O from ½O₂ and H from ½H₂, and has Kumagai and Oba's correction for a charge's images, as the mean over the cell's converged structures at that charge. The level is the Fermi level at which the lowest forms that were found at the two charges tie, wherever they lie in the cell. It's counted from that edge, so one in the gap is negative. D at the edge is for the Fermi level at the conduction edge, if the proton freely becomes the cell's lowest hydride or, where that was searched, its lowest hydroxyl beside two trapped electrons, which are assumed not to move. It counts H's own three modes in each. A hydride can in fact hop, which may raise it by several decades where the (+1/−1) level is in the gap, while a lower form at −1 would lower it. A metal counts as bonded to O and to H within 2.65 and 2.45 Å for In and 2.75 and 2.45 Å for Hf. A bond to O is broken or made if it passes that by 0.15 Å on both sides.", "film's_making": "The film is modelled by 6 cubic and periodic cells of 155 atoms, with no surface and no hydrogen of their own. They're fully oxidised (In at +3, Hf at +4), so no cation dopes them, and they have no carriers. A learned potential cooled each from a melt, at 30 K/ps from 1,900 to 700 K, at no pressure. Its cations began mixed at random, and cells so small can't show whether they would separate. 5 more of this film's cells were dropped for beginning to crystallise. r²SCAN relaxed the cells to zero pressure, though a cube keeps a shear stress, mostly of 1 to 2 GPa, and aged them: it put a vacancy (neutral, and +2) or a proton at each O, or a hydride beside each metal atom, relaxed, undid that and relaxed again, and kept forms that were over 0.04 eV lower with no O–O or metal–metal bond. A wider search can still find lower ones. A sputtered or ALD film isn't made so, and its structure may differ.", "known_errors": "The following tests are of the same methods in amorphous In–Ga–Zn oxides, and not in this film. In six cells of different compositions, r²SCAN's search went on with more starts at every O and about 70% more hops, but within its limits on which minima it pairs. That moved the barrier by at most 0.04 eV (3%), and D at 300 °C by at most 0.4 of a decade. An anneal by a learned potential, of 32 ps at up to 900 K, then led to a deeper site in two, by 0.12 and 0.18 eV (9 and 15% of the barrier, and about a decade in D), or in all six, by up to 0.5, if changes that span the cell count. In 14 cells the lowest site and the two weightiest saddles were converged again in a cell eight times as large, in r²SCAN at the lower cutoff and with no new search. The heights of 27 saddles moved by 0.12 eV (root mean square; 9% of the mean barrier), and by up to 0.3, while 1 didn't converge. None of those cells was of lowered density. Some of a site's depth in a hybrid may be a gain of the film's that r²SCAN lacks. The remaining tests were of single hops in such films. At the full cutoff and with opposite finite differences, 12 hops' r²SCAN prefactors moved by 0.08 of a decade (root mean square; 20%), but the harmonic approximation itself wasn't tested. At the same structures, 31 r²SCAN barriers differed in VASP by 0.05 eV (root mean square; 6%). Against the RPA at the same structures, 36 barriers of defects with H were on average 12% lower in r²SCAN, and 7 to 8% in HSE06 and DD-PBE0, while HISS's scattered by 12%. For 24 of bare vacancies, the root mean square difference was 5% in HSE06 and DD-PBE0, 10% in r²SCAN and 14% in HISS.", "lab_check": "Nothing that this method gives for defects in this film has been checked against measurements. Against six measured amorphous oxides with Sn or Mg, HSE06's gaps were on average 31% too narrow, and HISS's and DD-PBE0's 12 and 15% off (root mean squares). What follows is of the same method in oxides of In, Ga and Zn alone. For H⁺ in crystalline In₂O₃, HSE06's diffusivity at 450 °C was 6 times the measured one, within our bar of 30 times, but its activation energy was 44% (0.21 eV) too high, which misses our bar of 25%. In amorphous InGaZnO₄, HSE06's diffusivity (a geometric mean of eight cells) was off from four measured ones by a factor of 12 (from the logarithms' root mean square), within the bar of 30, being about 12 times too low at 100 °C and 19 times too high at 400. Its activation energy was 54% (0.44 eV) over the slope through those four, which misses the bar of 25%, and the other methods' were 46 to 68% over. The search was widened after the first comparison, in which HSE06 had a factor of 14 and 61%. The four are from one study, by way of a later paper's figure, of films rich in H whose ratio we took to be 1:1:1, and don't lie on one line: deuterium's slope up to 200 °C is 0.89 eV, and H's from 300 °C is 1.29. In crystalline ZnO, where we set no bar as measured slopes disagree, HSE06's diffusivity at 300 °C was about 85 times two measured ones, which traps may lower. Models of films' anneals and transistors' drift that were built on like calculations have missed their tests against measurements.", "cell": {"name": "cell 3", "atoms": "In50 Hf10 O95", "side_Å": 12.62, "film's_density_g/cm³": 7.47, "defects_per_cm³": "5e+20"}, "search": "426 relaxations and 360 tried hops gave 272 minima and 282 saddles that were kept. Of those, 7 sites and 12 tops were converged at 540 eV and kept, which in r²SCAN at 300 °C have 96% of the defect's time and 72% of the resistance. The main ones are given.", "lowest_sites": [{"site": "O 86 (In2Hf)", "hydrogen": [{"nearest_O_Å": 0.985, "next_O_Å": 1.82, "between_those_O_Å": 2.65, "nearest_O's_metals": "In at 2.22 Å (6 O), In at 2.40 Å (5 O), Hf at 2.43 Å (7 O)", "Bader_charge_e": 0.6}], "film's_change": {"furthest_move": "In by 0.61 Å", "move_over_0.5_Å": "1 In", "bonds_broken": "1 In–O", "bonds_made": "1 In–O"}, "over_the_lowest_eV": {"r²SCAN": 0.0, "HSE06": 0.0, "DD-PBE0": 0.0, "HISS": 0.0, "HSE06, relaxed": 0.0}, "share_of_the_defect's_time_in_r²SCAN": {"100 °C": "57%", "400 °C": "32%"}}, {"site": "O 96 (In3)", "hydrogen": [{"nearest_O_Å": 1.0, "next_O_Å": 1.62, "between_those_O_Å": 2.6, "nearest_O's_metals": "In at 2.24 Å (5 O), In at 2.25 Å (6 O), In at 2.26 Å (6 O)", "Bader_charge_e": 0.63}], "film's_change": {"furthest_move": "In by 0.30 Å"}, "over_the_lowest_eV": {"r²SCAN": 0.08, "HSE06": 0.15, "DD-PBE0": 0.15, "HISS": 0.25, "HSE06, relaxed": 0.15}, "share_of_the_defect's_time_in_r²SCAN": {"100 °C": "28%", "400 °C": "35%"}}], "lowest_way_across_in_r²SCAN": {"steps": 13, "sites": "O 78 (In3Hf), O 126 (In4), O 129 (In3), O 104 (In4), O 143 (In3), O 61 (In2Hf), O 106 (In3), O 78 (In3Hf)"}, "limiting_steps": [{"step": "the proton moves to another O", "top": "a saddle", "sites": ["In3", "In4"], "H_moves_Å": 2.65, "film's_change": {"furthest_move": "O by 0.61 Å", "move_over_0.5_Å": "1 O", "bonds_broken": "1 In–O", "bonds_made": "1 In–O"}, "hydrogen": [{"nearest_O_Å": 1.229, "next_O_Å": 1.25, "between_those_O_Å": 2.43, "nearest_O's_metals": "In at 2.11 Å (6 O), In at 2.18 Å (6 O), In at 2.24 Å (6 O)", "Bader_charge_e": 0.59}], "atoms_within_3.5_Å_of_the_moving_H_xyz": "H 0.00 0.00 0.00; O 0.73 0.17 0.98; O -1.07 -0.03 -0.64; In -1.26 1.21 1.10; O 1.17 -1.54 -1.39; In -0.63 -2.34 -0.73; In 2.42 -0.81 0.18; O -0.25 2.56 -0.11; O -0.22 -2.69 1.34; O 2.68 0.93 -1.12; In -1.73 1.19 -2.29; In 0.96 -0.05 3.13; O -2.42 -0.28 2.19; In 1.71 2.88 -0.71", "imaginary_wavenumber_cm⁻¹": 1196, "over_the_lowest_site_eV": {"r²SCAN": 1.27, "HSE06": 1.31, "DD-PBE0": 1.32, "HISS": 1.41, "HSE06, relaxed": 1.31}, "prefactor_from_r²SCAN's_lowest_site_THz": {"100 °C": 330.0, "200 °C": 95.0, "300 °C": 48.0, "400 °C": 31.0}, "share_of_the_network's_resistance_in_r²SCAN": {"100 °C": "28%", "400 °C": "10%"}}, {"step": "the proton moves to another O", "top": "a saddle", "sites": ["In3", "In4"], "H_moves_Å": 1.7, "film's_change": {"furthest_move": "In by 0.46 Å", "bonds_made": "1 In–O"}, "hydrogen": [{"nearest_O_Å": 1.205, "next_O_Å": 1.27, "between_those_O_Å": 2.46, "nearest_O's_metals": "In at 2.24 Å (6 O), In at 2.25 Å (5 O), In at 2.44 Å (6 O), In at 2.57 Å (7 O)", "Bader_charge_e": 0.6}], "atoms_within_3.5_Å_of_the_moving_H_xyz": "H 0.00 0.00 0.00; O 0.74 0.23 -0.92; O -0.65 -0.52 0.96; In 0.65 -2.06 0.24; In -0.02 2.34 -0.80; O -1.98 1.61 -0.39; O -0.58 -2.29 -1.48; O 2.35 -0.64 1.52; In -2.74 0.21 0.96; In 0.07 -0.02 -3.06; O 0.45 2.78 1.20; Hf 2.26 1.52 1.76; In -0.64 -0.84 3.11; O 0.60 1.09 3.15", "imaginary_wavenumber_cm⁻¹": 1062, "over_the_lowest_site_eV": {"r²SCAN": 1.29, "HSE06": 1.33, "DD-PBE0": 1.33, "HISS": 1.43, "HSE06, relaxed": 1.32}, "prefactor_from_r²SCAN's_lowest_site_THz": {"100 °C": 1000.0, "200 °C": 430.0, "300 °C": 250.0, "400 °C": 170.0}, "share_of_the_network's_resistance_in_r²SCAN": {"100 °C": "19%", "400 °C": "11%"}}, {"step": "the proton turns on its O", "top": "a saddle", "sites": ["In2Hf"], "H_moves_Å": 2.18, "film's_change": {"furthest_move": "In by 0.46 Å", "bonds_broken": "1 In–O", "bonds_made": "1 In–O"}, "hydrogen": [{"nearest_O_Å": 0.963, "next_O_Å": 2.06, "between_those_O_Å": 2.8, "nearest_O's_metals": "In at 2.11 Å (6 O), In at 2.15 Å (5 O)", "Bader_charge_e": 0.53}], "atoms_within_3.5_Å_of_the_moving_H_xyz": "H 0.00 0.00 0.00; O 0.47 0.07 0.84; O -1.69 0.91 -0.73; O 0.17 -1.15 -1.81; Hf -1.72 -1.14 -0.95; In 1.71 1.57 0.04; In 0.81 -1.64 2.09; O -2.32 -1.56 0.96; O 0.90 -2.81 0.39; O -0.08 3.00 -0.08; O 1.47 1.75 -1.99; O 2.85 -0.48 -0.99; Hf 1.85 -2.20 -1.28; In -0.54 2.31 -2.12; O 0.76 0.41 3.38", "imaginary_wavenumber_cm⁻¹": 680, "over_the_lowest_site_eV": {"r²SCAN": 1.09, "HSE06": 1.06, "DD-PBE0": 1.06, "HISS": 1.06, "HSE06, relaxed": 1.06}, "prefactor_from_r²SCAN's_lowest_site_THz": {"100 °C": 10.0, "200 °C": 9.7, "300 °C": 9.8, "400 °C": 9.9}, "share_of_the_network's_resistance_in_r²SCAN": {"100 °C": "14%", "400 °C": "12%"}}, {"step": "the proton turns on its O", "top": "a saddle", "sites": ["In3Hf"], "H_moves_Å": 1.46, "film's_change": {"furthest_move": "O by 0.52 Å", "move_over_0.5_Å": "1 O"}, "hydrogen": [{"nearest_O_Å": 0.968, "next_O_Å": 2.04, "between_those_O_Å": 2.87, "nearest_O's_metals": "In at 2.04 Å (5 O), Hf at 2.10 Å (6 O)", "Bader_charge_e": 0.59}], "atoms_within_3.5_Å_of_the_moving_H_xyz": "H 0.00 0.00 0.00; O 0.13 0.95 -0.13; O -1.44 -1.44 0.17; O 1.68 -1.20 0.73; In -0.11 -1.23 1.83; Hf 0.24 0.99 -2.23; O -0.15 -1.02 -2.52; In -0.45 2.62 0.88; O 2.04 0.16 -1.91; In -2.78 0.09 -0.41; O -1.19 0.41 2.55; O -1.95 0.91 -2.16; O -2.57 2.26 0.33", "imaginary_wavenumber_cm⁻¹": 580, "over_the_lowest_site_eV": {"r²SCAN": 1.23, "HSE06": 1.2, "DD-PBE0": 1.2, "HISS": 1.21, "HSE06, relaxed": 1.19}, "prefactor_from_r²SCAN's_lowest_site_THz": {"100 °C": 28.0, "200 °C": 26.0, "300 °C": 26.0, "400 °C": 25.0}, "share_of_the_network's_resistance_in_r²SCAN": {"100 °C": "8%", "400 °C": "6%"}, "sets_the_barrier_in": ["r²SCAN"]}, {"step": "the proton moves to another O", "top": "a saddle", "sites": ["In3", "In2Hf"], "H_moves_Å": 2.45, "film's_change": {"furthest_move": "In by 0.29 Å"}, "hydrogen": [{"nearest_O_Å": 1.22, "next_O_Å": 1.25, "between_those_O_Å": 2.46, "nearest_O's_metals": "In at 2.15 Å (6 O), In at 2.16 Å (6 O), In at 2.25 Å (5 O)", "Bader_charge_e": 0.59}], "atoms_within_3.5_Å_of_the_moving_H_xyz": "H 0.00 0.00 0.00; O -0.77 0.30 0.90; O 0.66 -0.38 -0.99; In -0.69 -1.83 1.20; Hf -1.09 -0.39 -2.08; O 1.97 1.10 0.80; In 1.22 1.83 -1.01; O -0.75 1.73 -1.54; O -1.63 -1.88 -0.79; In 0.61 1.14 2.32; O 1.53 -2.23 0.89; In 2.49 -1.55 -0.87; O 0.35 -1.04 3.04; In -2.86 0.58 1.70", "imaginary_wavenumber_cm⁻¹": 1090, "over_the_lowest_site_eV": {"r²SCAN": 1.21, "HSE06": 1.26, "DD-PBE0": 1.27, "HISS": 1.39, "HSE06, relaxed": 1.25}, "prefactor_from_r²SCAN's_lowest_site_THz": {"100 °C": 1600.0, "200 °C": 530.0, "300 °C": 280.0, "400 °C": 180.0}, "share_of_the_network's_resistance_in_r²SCAN": {"100 °C": "0%", "400 °C": "2%"}, "sets_the_barrier_in": ["HSE06", "DD-PBE0", "HISS", "HSE06, relaxed"]}], "long-range_barrier_eV": {"r²SCAN": 1.23, "HSE06": 1.26, "DD-PBE0": 1.26, "HISS": 1.39, "HSE06, relaxed": 1.25}, "its_range_across_methods": {"eV": 0.16, "percent_of_their_mean": 12}, "that_barrier_plus_the_lowest_site's_formation_energy_eV": {"r²SCAN": 0.21, "HSE06": 0.32, "DD-PBE0": 0.61, "HISS": 0.7, "HSE06, relaxed": 0.34}, "level_(+1/−1)_between_the_lowest_forms,_with_H⁻_alone_at_−1,_from_the_conduction_edge_eV": {"r²SCAN": 1.0, "HSE06": 0.85, "DD-PBE0": 0.57, "HISS": 0.46, "HSE06, relaxed": 0.79}, "that_level_with_the_lower_of_H⁻_and_a_hydroxyl_beside_two_trapped_electrons_eV": {"r²SCAN": 0.71, "HSE06": 0.57, "DD-PBE0": 0.28, "HISS": 0.3, "HSE06, relaxed": 0.52}, "methods_agree_on_that_one's_sign": true, "note_on_it": "In r²SCAN it rests on a shallow trap, whose electrons the band may take in a larger cell.", "diffusivity": {"100 °C": {"log10_of_D_in_cm²/s": {"r²SCAN": -16.8, "HSE06": -16.9, "DD-PBE0": -16.9, "HISS": -18.0, "HSE06, relaxed": -16.8}, "range_in_decades": 1.2, "log10_of_D_at_the_edge": "the same", "proton's_over_deuteron's_in_r²SCAN": 2.7}, "200 °C": {"log10_of_D_in_cm²/s": {"r²SCAN": -13.6, "HSE06": -13.6, "DD-PBE0": -13.7, "HISS": -14.5, "HSE06, relaxed": -13.6}, "range_in_decades": 0.9, "log10_of_D_at_the_edge": "the same", "proton's_over_deuteron's_in_r²SCAN": 2.0}, "300 °C": {"log10_of_D_in_cm²/s": {"r²SCAN": -11.5, "HSE06": -11.5, "DD-PBE0": -11.5, "HISS": -12.2, "HSE06, relaxed": -11.4}, "range_in_decades": 0.8, "log10_of_D_at_the_edge": "the same", "proton's_over_deuteron's_in_r²SCAN": 1.8}, "400 °C": {"log10_of_D_in_cm²/s": {"r²SCAN": -10.1, "HSE06": -10.0, "DD-PBE0": -10.0, "HISS": -10.5, "HSE06, relaxed": -9.9}, "range_in_decades": 0.6, "log10_of_D_at_the_edge": "the same", "proton's_over_deuteron's_in_r²SCAN": 1.7}}, "Arrhenius_fit_of_D": {"activation_energy_eV": {"r²SCAN": 1.12, "HSE06": 1.15, "DD-PBE0": 1.15, "HISS": 1.24, "HSE06, relaxed": 1.15}, "log10_of_D0_in_cm²/s": {"r²SCAN": -1.7, "HSE06": -1.4, "DD-PBE0": -1.5, "HISS": -1.2, "HSE06, relaxed": -1.3}}, "notes": ["The defect was undone at 42 minima of charge +1, and the film gained under 0.05 eV at each."], "run_times": ["rough r²SCAN relaxations of a search, in our DFT code, 48 runs (155 atoms): 41 to 379 s each on 4 vCPUs (AMD EPYC, Intel Xeon).", "rough r²SCAN searches for saddles, from guesses or nudged elastic bands, with their descents, in our DFT code, 357 runs (156 atoms): 109 to 4,133 s each on 4 vCPUs (AMD EPYC, AMD EPYC 9755, Intel Xeon).", "rough r²SCAN nudged elastic bands with twice the images, and their saddles and descents, in our DFT code (156 atoms): 597 s on 8 vCPUs (AMD EPYC).", "r²SCAN relaxation and single point, in our DFT code, 8 runs (156 atoms): 296 to 779 s each on 8 vCPUs (AMD EPYC, AMD EPYC 9755, Intel Xeon).", "single points in HSE06, DD-PBE0, HISS, with the search for lower states, in our DFT code, 19 runs (156 atoms): 42 to 56 s each on one H100.", "HSE06 relaxation and single point, in our DFT code, 8 runs (156 atoms): 22 to 26 s each on one H100.", "the whole cell's rough r²SCAN force constants, by finite differences, in our DFT code, 18 runs (156 atoms): 117 to 160 s each on one H100.", "r²SCAN saddle search and single point, in our DFT code, 11 runs (156 atoms): 284 to 1,247 s each on 8 vCPUs (AMD EPYC, Intel Xeon).", "HSE06 saddle search and single point, in our DFT code, 11 runs (156 atoms): 29 to 35 s each on one H100.", "the molecule H₂ in each method, in our DFT code (2 atoms): 69 s on one H200."]}